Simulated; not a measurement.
{"formula": "Ta4AlGeC2", "space_group": "P-6m2", "property": "surface energy and work function", "of": {"face": "(1 0 -1 1)", "terminations": ["Ta, with C at 1.14 Å beneath it as cut", "Ge, with Ta at 0.49 Å and C at 1.13 Å beneath it as cut"]}, "method": {"name": "r²SCAN on a slab", "program": "dft", "known_error": "In our r²SCAN tests, work functions were 0.2 eV too low on average and up to 0.7 (37 faces of 16 crystals), and five elements' mean surface energies within 21% of measurement; compounds' are untested."}, "notes": ["The surface stress is rough: in our test on one face of a metal, it went from 0.8 to 1.9 N/m with the mesh and the thickness.", "The cut isn't flat, but goes round some atoms.", "The cut breaks 28.3 Ta–Ta (3.03 to 3.16 Å), 9.4 Ta–C (2.18 to 2.19 Å), 7.1 Ta–Al (2.85 Å), 4.7 Al–Al (3.16 Å) and 4.7 Ta–Ge (2.69 Å) bonds per nm², for the two new faces together.", "The slab's two sides differ, so its energy and stress are their means, and any pair of numbers is in the order of the terminations.", "The slab is bare and stoichiometric. A learned potential (PET-OMat) chose its cut and starting positions, from which r²SCAN relaxed it, with its middle held. A reconstruction may have been missed, and no other thickness was tried.", "The values leave out spin–orbit coupling."], "values": {"mean_surface_energy_J_per_m2": 2.32, "work_function_eV": [3.89, 3.92], "mean_tensile_surface_stress_averaged_over_directions_N_per_m": 2.3, "outer_atoms_move_out_from_slab_middle_A": [{"Ta": -0.26}, {"Ge": 0.03}]}, "structure": {"cell": {"a": 3.157, "c": 13.175}, "sites": [["Ta", "2g", 0, 0, 0.3494], ["Ta", "2h", "1/3", "2/3", 0.166], ["Al", "1a", 0, 0, 0], ["Ge", "1d", "1/3", "2/3", 0.5], ["C", "2i", "2/3", "1/3", 0.2574]], "relaxed_in": "r²SCAN", "starting_structure": "a calculated one from the Open Quantum Materials Database", "slab": {"atoms": 32, "thickness_A": 10.7, "surface_cell": {"a": 3.16, "b": 13.55, "gamma": 83.3}}}, "ground_state": {"method": "r²SCAN", "program": "dft", "energy_above_hull_meV_per_atom": 37, "magnetic_order": "none"}, "notes_on_the_results": {"notes": ["Another cut of this face gives 2.25 J/m², as the mean of its two sides."]}, "run_times": {"this_property": ["The learned potential PET-OMat, first guess at the structure, which DFT may not use (8 atoms): 7 s on 4 vCPUs (Intel Xeon).", "The learned potential PET-OMat, screening and relaxations of candidate slabs, 3 runs (at most 112 atoms): from 45 s (1 face) to 3.7 min (13 faces) on 16 vCPUs, summing to 5.3 min.", "r²SCAN relaxation in a fixed cell (8 atoms, 144 k-points, cell with vacuum, 4 steps): 9 s on 4 vCPUs (Intel Xeon).", "r²SCAN relaxation in a fixed cell, 3 runs (cell with vacuum): from 47 s (32 atoms, 36 k-points, 6 steps) to 3.7 min (64 atoms, 18 k-points, 6 steps) on 16 vCPUs, summing to 5.6 min.", "r²SCAN single point, 4 runs (8 atoms): from 24 s (324 k-points, cell with vacuum) to 2.3 min (2,160 k-points) on 4 vCPUs (Intel Xeon), summing to 4.8 min.", "r²SCAN single point, 4 runs: from 59 s (16 atoms, 900 k-points) to 3.8 min (64 atoms, 36 k-points, cell with vacuum) on 16 vCPUs (Intel Xeon), summing to 7.8 min.", "Together these used 5.3 vCPU-hours.", "These runs were for 4 cuts of its faces together."]}}